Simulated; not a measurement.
{"formula": "ZrIrSn", "space_group": "P-62c", "property": "relaxed structure and ground state", "method": {"name": "MS2", "program": "VASP 6.6.1", "in_general": "The crystal is relaxed with density functional theory in VASP, a plane-wave PAW code, using MS2, a meta-GGA functional, with spin. DFT starts from a learned potential's guess (PET-MAD or PET-OMat) where that lies near the starting structure, and from the starting structure too where the guess goes far. A few collinear magnetic orders are tried wherever a moment survives, and the relaxation keeps the starting symmetry unless such an order lowers it. All this is at 0 K, for perfectly ordered crystals, without zero-point energy, spin–orbit coupling, a Hubbard U or long-range dispersion forces. VASP gives the energies, forces and stresses, and our own optimiser moves the atoms and the cell, with the stress corrected for the finite cutoff. In our tests, runs on one structure settled in states up to 0.17 eV per atom apart, and volumes were up to 8% too small."}, "structure": {"cell": {"a": 7.32, "c": 7.321}, "sites": [["Zr", "6h", 0.0199, 0.4056, 0.25], ["Ir", "2b", 0, 0, 0.25], ["Ir", "4f", "1/3", "2/3", 0.539], ["Sn", "6g", 0.7298, 0, 0]], "relaxed_in": "MS2", "starting_structure": "a calculated one from the Materials Project", "before_relaxation": {"space_group": "P-62c", "cell": {"a": 7.352, "c": 7.406}, "sites": [["Zr", "6h", 0.0189, 0.4045, 0.25], ["Ir", "2b", 0, 0, 0.25], ["Ir", "4f", "1/3", "2/3", 0.5385], ["Sn", "6g", 0.7296, 0, 0]]}}, "values": {"volume_Å3_per_atom": 18.87, "density_g_per_cm3": 11.8, "formation_energy_eV_per_atom": -0.826, "band_gap_eV": 0.0, "magnetic_order": "none"}, "notes_on_the_results": {"notes": ["Relaxed ZrIrSn: space group P-62c, 18 atoms in the primitive cell, 18.87 Å³ per atom, 11.80 g/cm³", "Neighbours: Zr has 5 Ir (2 at 2.83, 1 at 2.90 and 2 at 3.00 Å), 6 Sn (2 at 3.06, 2 at 3.08 and 2 at 3.22 Å) and 4 Zr (2 at 3.67 and 2 at 3.69 Å). Ir1 has 6 Sn at 2.69 Å and 3 Zr at 2.90 Å. Ir2 has 3 Sn at 2.72 Å, 6 Zr (3 at 2.83 and 3 at 3.00 Å) and 1 Ir at 3.09 Å. Sn has 4 Ir (2 at 2.69 and 2 at 2.72 Å) and 6 Zr (2 at 3.06, 2 at 3.08 and 2 at 3.22 Å). The shortest Sn–Sn distance is 3.43 Å.", "Formation energy: −0.826 eV per atom, from hcp Zr (space group P6_3/mmc), fcc Ir (space group Fm-3m) and white Sn (space group I4_1/amd; MS2 puts this form 43 meV per atom lower than grey Sn).", "Magnetism: no moments. No lower state came from starting with parallel spins.", "Band gap (MS2): none, so it is a metal. The density of states at the Fermi level, averaged over about 0.1 eV, is 0.45 per eV per atom."]}, "run_times": {"this_calculation": ["The learned potential PET-MAD, first guess at the structure, which DFT may not use (18 atoms): 11 s on 4 vCPUs (AMD EPYC).", "VASP, MS2 single point, 2 runs (18 atoms, light settings): 17 min (3×3×3 k-mesh, spin-polarised) and 19 min (5×5×5 k-mesh) on 4 vCPUs.", "VASP, MS2 single point, 2 runs (18 atoms): 7.4 min (5×5×5 k-mesh, spin-polarised, light settings) and 18 min (6×6×6 k-mesh) on 16 vCPUs.", "The learned potential PET-OMat, finite-difference Hessian to precondition DFT's relaxation (18 atoms): 14 s on 4 vCPUs (AMD EPYC).", "VASP, MS2 relaxation (18 atoms, 4×4×4 k-mesh, 4 steps): 24 min on 16 vCPUs (AMD EPYC).", "VASP, MS2 single point with band energies (18 atoms, 162 k-points, bands at 56 k-points): 30 min on 16 vCPUs (AMD EPYC).", "Together these used 24 vCPU-hours."]}}